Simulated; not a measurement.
{"formula": "AgIr(SO4)2", "space_group": "C2/m", "property": "refractive index and optical absorption", "method": {"name": "r²SCAN by independent particles, moved to HSE06's gap, without excitons, local fields, phonons or spin–orbit coupling", "program": "dft", "known_error": "In our tests on 54 crystals with direct gaps over 1.2 eV, it missed the refractive index measured below the gap by 3% on average, while Abbe numbers were about a quarter too high, and absorption near the edge was often only half the measured."}, "notes": ["If p, d or f levels of Ir form a band edge, spin–orbit coupling mixes them, which can brighten a weak or forbidden transition, though not one that parity forbids, and can shrink the spread between polarisations.", "If this gap lies between the filled and the empty d levels of Ir, excitations within that shell can absorb light far below it.", "The onsets share the error of HSE06's gap. We have no test on such crystals, and in our tests on nine compounds of Pd, Pt or Ir without moments, none an oxide, fluoride or chloride, HSE06 missed the measured gap by 0.3 eV on average, either way.", "Coordinates of k are in the reciprocal axes of the conventional cell.", "The remaining notes are on the crystal's structure and ground state.", "r²SCAN puts Cu's and Ag's filled d levels too high, so such a compound's gap is typically 0.8 to 1.5 eV too narrow, and can close."], "structure": {"cell": {"a": 7.971, "b": 5.164, "c": 7.334, "beta": 93.21}, "sites": [["Ag", "2a", 0, 0, 0], ["Ir", "2c", 0, 0, 0.5], ["S", "4i", 0.3666, 0, 0.7143], ["O", "4i", 0.2544, 0, 0.5464], ["O", "4i", 0.2884, 0, 0.8865], ["O", "8j", 0.0209, 0.2643, 0.2932]], "relaxed_in": "r²SCAN", "starting_structure": "a calculated one, made by putting other elements into a structure from the Materials Project or the Crystallography Open Database and relaxing it with the learned potential PET-OMat"}, "values": {"refractive_index_at_long_wavelengths": 1.84, "electronic_permittivity": 3.4, "refractive_index_at_589_nm": 1.88, "refractive_index_at_589_nm_by_polarisation": {"at 31° from a": 1.85, "along b": 1.87, "at 28° from c": 1.91}, "birefringence_at_long_wavelengths": 0.052, "birefringence_at_589_nm": 0.062, "abbe_number": 34, "onset_of_direct_absorption_at_1_per_μm_eV": 3.67, "onset_above_band_gap_eV": 0.04, "onset_of_direct_absorption_at_10_per_μm_eV": 4.65, "direct_absorption_at_589_nm_per_μm": 0, "efficiency_of_an_ideal_solar_cell_0.5_μm_thick_by_direct_absorption_percent": 0.5}, "ground_state": {"method": "r²SCAN", "program": "dft", "energy_above_hull_meV_per_atom": 0, "magnetic_order": "none"}, "notes_on_the_results": {"notes": ["Every transition is moved up by 1.44 eV, which makes the least direct gap 3.64 eV, as in HSE06. That is also its band gap, to within 0.02 eV.", "The transition across r²SCAN's least direct gap, at the zone-boundary point k = (0.5, 0.5, 0), is forbidden or nearly so: its Kane energy 2|p|²/m is under 0.01 eV. No transition at that point up to 3.0 eV higher has a mean Kane energy of 1 eV.", "Some polarisation reaches 1 per μm at 3.64 eV, and at 4.39 eV all of them do, a spread of 0.74 eV. The first polarisation lies at 42° from c and the last at 43° from c, 85° apart. In between, the strongest absorption falls back to 1.0 per μm, at 4.05 eV.", "Up to 11 eV, the mean ε₂, smoothed, has peaks of 1.3 at 4.9 eV, 2.7 at 7.0 eV and 3.5 at 9.3 eV."]}, "run_times": {"this_property": ["HSE06 single point with band energies (12 atoms, 64 k-points, bands at 5 k-points): 19 s on 16 vCPUs (AMD EPYC).", "r²SCAN single point with independent-particle optics, 2 runs (12 atoms, 120 k-points): 13 s (1 k-point for the optics, 23 empty bands) and 2.5 min (40 empty bands) on 4 vCPUs (AMD EPYC).", "Together these used 16 vCPU-minutes."]}}